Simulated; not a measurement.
{"formula": "Hg4TeS3", "space_group": "Pmn2_1", "property": "surface energy and work function", "of": {"face": "(0 1 0)", "termination": "Hg, with Te at 0.11 Å beneath it as cut"}, "method": {"name": "r²SCAN+rVV10 on a slab", "program": "dft", "known_error": "In our r²SCAN tests, work functions were 0.2 eV too low on average and up to 0.7 (37 faces of 16 crystals), and five elements' mean surface energies within 21% of measurement; compounds' are untested."}, "notes": ["The surface stress is rough: in our test on one face of a metal, it went from 0.8 to 1.9 N/m with the mesh and the thickness.", "The cut breaks 3.3 Hg–S (2.54 Å) and 3.3 Hg–Te (2.80 Å) bonds per nm², for the two new faces together.", "The slab is bare and stoichiometric. A learned potential (PET-OMat) chose its cut and starting positions, from which r²SCAN+rVV10 relaxed it. A reconstruction may have been missed, and no other thickness was tried.", "The values leave out spin–orbit coupling."], "caution": "Some of these results are doubtful; see the notes after them.", "structure": {"cell": {"a": 8.534, "b": 7.395, "c": 7.014}, "sites": [["Hg", "2a", 0, 0.1493, 0], ["Hg", "2a", 0, 0.8071, 0.4663], ["Hg", "4b", 0.2368, 0.656, 0.9555], ["Te", "2a", 0, 0.1641, 0.5985], ["S", "2a", 0, 0.8191, 0.0993], ["S", "4b", 0.2459, 0.3345, 0.0929]], "relaxed_in": "r²SCAN+rVV10", "starting_structure": "a calculated one from the Alexandria database", "slab": {"atoms": 32, "thickness_A": 14.8, "surface_cell": {"a": 7.01, "b": 8.53, "gamma": 90.0}}}, "values": {"surface_energy_J_per_m2": 0.27, "work_function_eV": null, "tensile_surface_stress_averaged_over_directions_N_per_m": 0.5, "outer_atoms_move_out_from_slab_middle_A": {"Hg": -0.75}}, "ground_state": {"method": "r²SCAN+rVV10", "program": "dft", "energy_above_hull_meV_per_atom": 46, "magnetic_order": "none"}, "notes_on_the_results": {"notes": ["The crystal has next to no gap, but the slab has one of 0.42 eV, and its Fermi level is taken at the middle of that. So its levels are unreliable, and aren't given as values.", "The atoms of so soft a crystal can stay where the learned potential left them, with forces under the limit, so the outer atoms' moves are unsure.", "Another cut of this face gives 0.32 J/m².", "The remaining notes are on the crystal's structure and ground state.", "The ground state's bands, in r²SCAN+rVV10, touch or overlap only slightly, and that functional can close a real gap."]}, "run_times": {"this_property": ["The learned potential PET-OMat, first guess at the structure, which DFT may not use (16 atoms): 9 s on 4 vCPUs (AMD EPYC).", "The learned potential PET-OMat, screening and relaxations of candidate slabs, 3 runs (at most 112 atoms): from 65 s (1 face) to 6.2 min (13 faces) on 16 vCPUs, summing to 8.7 min.", "r²SCAN+rVV10 relaxation in a fixed cell, 5 runs (32 atoms, cell with vacuum): from 64 s (30 k-points, 5 steps) to 2.3 min (24 k-points, 8 steps) on 16 vCPUs (AMD EPYC), summing to 8.4 min.", "r²SCAN+rVV10 single point, 8 runs: from 39 s (16 atoms, 504 k-points) to 1.9 min (32 atoms, 64 k-points, cell with vacuum) on 16 vCPUs (AMD EPYC), summing to 8.6 min.", "r²SCAN+rVV10 single point with band energies, 5 runs (32 atoms, cell with vacuum): from 84 s (56 k-points, bands at 16 k-points) to 2.5 min (64 k-points, bands at 20 k-points) on 16 vCPUs (AMD EPYC), summing to 8.9 min.", "Together these used 9.2 vCPU-hours.", "These runs were for 5 cuts of its faces together."]}}